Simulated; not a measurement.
{"formula": "Tl2AgSnTe4", "space_group": "C2", "property": "relaxed structure and formation energy", "method": {"name": "r²SCAN+rVV10", "program": "our DFT code"}, "notes": ["A learned potential took the relaxation's first steps, and DFT finished it. No distortion of lower symmetry was looked for, except any that an order of spins or orbitals brings, so the crystal may be unstable against one.", "The values with spin–orbit coupling rest on a further run, with no atom moved. All the others leave it out. In our tests on six compounds, our DFT code and VASP differed by 0.01 eV per atom on average in the coupling's effect on the formation energy.", "The hull is built from a list of measured and predicted phases of these elements, in the same method. Most of those were relaxed by a learned potential and then loosely by DFT, which in a few left the potential's cell as it was.", "In our tests the cohesive energies of 22 transition metals missed by 0.4 eV per atom on average, and a compound carries its elements' errors in proportion.", "Without spin–orbit coupling, which lowers free atoms of Tl, Pb, Bi and Po, the cohesive energy is too high.", "The states at the Fermi level are averaged over about 0.1 eV.", "A label such as Tl1 counts that element's sites, in the structure's order.", "The formation energy is relative to hcp Tl, fcc Ag, grey Sn and trigonal Te.", "Our list of phases has no other structure of this formula, so none was compared."], "structure": {"cell": {"a": 10.822, "b": 8.567, "c": 7.798, "beta": 132.59}, "sites": [["Tl", "2a", 0, 0, 0], ["Tl", "2b", 0, 0.3983, 0.5], ["Ag", "2a", 0, 0.6265, 0], ["Sn", "2b", 0, 0.8912, 0.5], ["Te", "4c", 0.2024, 0.7275, 0.9205], ["Te", "4c", 0.2222, 0.0801, 0.5293]], "relaxed_in": "r²SCAN+rVV10", "before_relaxation": {"source": "a calculated one from the Alexandria database", "space_group": "C2", "cell": {"a": 11.033, "b": 8.747, "c": 7.893, "beta": 132.41}, "sites": [["Tl", "2a", 0, 0, 0], ["Tl", "2b", 0, 0.3873, 0.5], ["Ag", "2a", 0, 0.6208, 0], ["Sn", "2b", 0, 0.8827, 0.5], ["Te", "4c", 0.1969, 0.7184, 0.9182], ["Te", "4c", 0.2229, 0.0698, 0.5337]]}}, "values": {"formation_energy_eV_per_atom": -0.199, "energy_above_hull_meV_per_atom": 57, "cohesive_energy_eV_per_atom": 2.87, "band_gap_eV": 0.0, "states_at_fermi_level_per_eV_per_atom": 0.34, "unenhanced_sommerfeld_coefficient_mJ_per_K2_per_mol_of_atoms": 0.8, "density_g_per_cm3": 7.15, "volume_Å3_per_atom": 33.27, "magnetic_order": "none", "formation_energy_with_spin_orbit_eV_per_atom": -0.169, "band_gap_with_spin_orbit_eV": 0.0, "states_at_fermi_level_with_spin_orbit_per_eV_per_atom": 0.34, "dimensions_of_bonding": 3, "is_polar": true, "nearest_neighbours_Å": {"Ag–Te": 2.78, "Sn–Te": 2.78, "Tl–Te": 3.14}, "neighbours": {"Tl1": "6 Te (2 at 3.14, 2 at 3.44 and 2 at 3.53 Å) and 1 Ag at 3.20 Å", "Tl2": "8 Te at 3.53 to 3.71 Å [TlTe₈ triangular dodecahedron]", "Ag": "4 Te (2 at 2.78 and 2 at 2.79 Å) and 1 Tl at 3.20 Å [AgTe₄, with angles of 92, 94, 144 and 164°]", "Sn": "4 Te (2 at 2.78 and 2 at 2.79 Å) [SnTe₄ tetrahedron, angles 104 to 120°]", "Te1": "1 Ag at 2.79 Å, 1 Sn at 2.79 Å (Ag–Te–Sn 108°) and 4 Tl at 3.44 to 3.71 Å", "Te2": "1 Sn at 2.78 Å, 1 Ag at 2.78 Å (Sn–Te–Ag 107°) and 3 Tl (1 at 3.14, 1 at 3.53 and 1 at 3.54 Å)"}, "lowest_mixture_of_other_formulas": [{"formula": "Tl2SnTe3", "space_group": "Pnma", "share_of_atoms": 0.469, "formation_energy_eV_per_atom": -0.316, "structure_is_from": "the Materials Project"}, {"formula": "Tl2SnTe5", "space_group": "I4/mcm", "share_of_atoms": 0.275, "formation_energy_eV_per_atom": -0.237, "structure_is_from": "the Materials Project"}, {"formula": "Tl4Ag18Te11", "space_group": "I4mm", "share_of_atoms": 0.206, "formation_energy_eV_per_atom": -0.154, "structure_is_from": "the Materials Project"}, {"formula": "AgSnTe2", "space_group": "R-3m", "share_of_atoms": 0.05, "formation_energy_eV_per_atom": -0.208, "structure_is_by_analogy": true}], "energy_above_that_mixture_meV_per_atom": 57}, "notes_on_the_results": {"notes": ["Through its 6 Te, Tl1 shares faces with 2 Tl, edges with 2 Tl, 1 Ag and 2 Sn, and corners with 6 Tl (Tl–Te–Tl 126 to 163°), 4 Ag and 2 Sn. Through its 8 Te, Tl2 shares faces with 2 Tl, edges with 2 Tl, 4 Ag and 2 Sn, and corners with 10 Tl and 4 Sn. Through its 4 Te, Ag shares edges with 5 Tl, and corners with 4 Tl and 4 Sn. Through its 4 Te, Sn shares edges with 4 Tl, and corners with 6 Tl and 4 Ag.", "No lower state came from starting with parallel spins."], "on_the_method": {"known_error": "On compounds with a large volume per atom in our tests, it missed measured formation enthalpies by 0.06 eV per atom and volumes by 1.7% on average. Its competing phases and elements may have used any of our builds. Put on one zero, their energies agreed within 0.13 meV per atom in nine of ten, but about one magnetic run in fifty ended in another state."}}, "run_times": {"relaxation_and_ground_state": ["The learned potential PET-MAD, first guess at the structure, which DFT may not use (8 atoms): 8 s on 4 vCPUs (AMD EPYC).", "Our DFT code, r²SCAN+rVV10 single point, 2 runs (8 atoms): 34 s (32 k-points, spin-polarised) and 35 s (5×5×5 k-mesh, light settings) on 4 vCPUs (Intel Xeon).", "Our DFT code, r²SCAN+rVV10 single point, 2 runs (8 atoms, 5×5×5 k-mesh, spin-polarised, light settings): 19 to 22 s each on 16 vCPUs (Intel Xeon).", "Our DFT code, r²SCAN+rVV10 relaxation, 2 runs (8 atoms): 57 s (150 k-points, 9 steps) and 65 s (7×7×7 k-mesh, 7 steps) on 16 vCPUs (Intel Xeon).", "Our DFT code, r²SCAN+rVV10 single point with band energies (8 atoms, 180 k-points, bands at 237 k-points): 46 s on 16 vCPUs (Intel Xeon).", "Our DFT code, r²SCAN+rVV10 single point with density of states (8 atoms, 80 k-points, 640-point k-mesh for the density of states): 12 s on 16 vCPUs (Intel Xeon).", "Our DFT code, r²SCAN+rVV10+SOC single point with density of states (8 atoms, 80 k-points, 640-point k-mesh for the density of states): 63 s on 16 vCPUs (Intel Xeon).", "Together these used 81 vCPU-minutes."]}}